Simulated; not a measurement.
{"property": "adsorption energy", "adsorbate": "CoCp2", "adsorbate_name": "bis(cyclopentadienyl)cobalt", "adsorbate_formula": "C10H10Co", "surface": "bare Ta(110)", "series": ["Adsorption of the compounds MCp2 on bare Ta(110), changing the central atom M", "Adsorption of CoCp2 on the close-packed faces of bare metals, changing the metal"], "definition": "The energy of the slab with one adsorbate, less those of the relaxed clean slab and the free adsorbate, so that a negative one means binding. It has no zero-point, thermal or spin–orbit term.", "method": "Plane-wave PAW DFT, with a dipole correction and Gaussian smearing of 0.2 eV, extrapolated to none. r²SCAN+rVV10 relaxed the slabs at a cutoff of 570 eV with a shifted 3×3 mesh. rev-vdW-DF2 and vdW-DF2 each relaxed the lowest structure and its references again, with no search of its own (so a looser form may be lower in it) and with the slab scaled to its own lattice, at 510 eV (570 for vdW-DF2). The free adsorbate is in a box, at Γ with 0.01 eV of smearing, relaxed from a conformer that the learned potential OrbMol chose. The DFT code's cutoffs are the middle of a smooth edge, and its single points have its search for lower electronic states. The slab's runs have no spin, and that with the adsorbate was tested for a magnetic state.", "slab": "The slab was cut from the bulk crystal, with 4 atomic layers. The lowest 2 are held at the bulk's places. Its cell has 64 Ta, and one adsorbate on one side, which is 0.81 per nm².", "search": "The learned potential PET-MAD with D3 and another learned potential proposed poses from 240 starts and 48 further moves. DFT took a few steps in 17 trials, and went on to relax 4. The search was for the whole molecule, and didn't look for its reactions, whose products may lie much lower. A further search with PET-MAD, from 80 more starts, let the molecule's ligands slip on its metal, and DFT's trials include its best whole poses. Starts were put in contact, so a barrier may lie between the gas and a structure here.", "known_errors": "Against 16 measured energies of NH₃ and small organic molecules on Cu, Ag, Au and Pt, r²SCAN+rVV10 failed our check. It missed them by 0.22 eV on average (31% of their mean), always binding too strongly, and changes between like cases by 0.22 eV (42%). The other methods' errors in the energies were 11% in rev-vdW-DF2, 34% in vdW-DF2 and 55% in RPBE (4 cases). None of those adsorbates had Co. Against the RPA on its own structures, on Cu, Ru, Mo and TiN, r²SCAN+rVV10 bound molecules more strongly by 0.42 eV on average (44%, in 38 cases), and atoms and radicals by 0.45 eV (12%, in 17). rev-vdW-DF2 did so by 21% and 13%. In 70 random cases, two searches that were at least as thorough as this one differed by over 0.05 eV in five (by up to 1.2 eV, or about 50%), and in a sixth only one of them found a minimum with the molecule whole. So a lower structure is missed in a few per cent or more. In 25 cases, 1.3 to 2 times the area moved the energy by 0.02 eV on average (1%), and 0.19 at most. On ten metallic faces two more held layers moved CO's and O's energies by 0.06 eV on average (2%), and by 0.13 at most.", "notes": ["A ligand has slipped or loosened, so that 4 of the molecule's 10 Co–C bonds are still near a normal length."], "doubts": ["Some of these results are doubtful; see the notes after them."], "adsorption_energy_eV": {"r²SCAN+rVV10": -5.71, "rev-vdW-DF2": -5.11, "vdW-DF2": null}, "why_null": {"vdW-DF2": "It didn't keep this form in that functional. It is split into C5H5Co (bonded to the surface's Ta) and C5H5 (bonded to the surface's Ta). Within the adsorbate 9 Co–C bonds opened."}, "agreement": "The 2 functionals agree on the sign. They span 0.60 eV, or 11% of r²SCAN+rVV10's value.", "lower_product_from_another_start": {"about": "So in r²SCAN+rVV10 the whole adsorbate is at best metastable. The barrier to this wasn't calculated and may be high, and other products may lie lower.", "binding": "It is split into C10H9Co (bonded to the surface's Ta) and H (bonded to the surface's Ta). Within the adsorbate 3 Co–C and 2 C–H bonds opened and 1 Co–H bond formed.", "energy_from_the_same_zero_eV": {"r²SCAN+rVV10": -5.83, "rev-vdW-DF2": -5.05, "vdW-DF2": -3.09}}, "in_r²SCAN+rVV10": {"geometry": {"about": "A bond here is a distance within 0.4 Å of the sum of two covalent radii, or 0.3 Å with H.", "binding": "Its Co is bonded to 4 Ta of the surface; 4 of its C are each bonded to 1 Ta of the surface; 4 of its C are each bonded to 2 Ta of the surface; 1 of its C is bonded to 3 Ta of the surface; 2 of its H are each bonded to 1 Ta of the surface. Within the adsorbate 6 Co–C bonds opened.", "bonds_to_the_surface": {"adsorbate Co (which had bonds to 10 C) to surface Ta": {"ang": [2.37, 2.47, 2.7, 2.84], "bond_index_ICOBI": [0.7, 0.64, 0.25, 0.23]}, "adsorbate C (which had bonds to 2 C, 1 H and 1 Co) to surface Ta": {"ang": [2.12, 2.14, 2.18, 2.35, 2.35, 2.38, 2.39, 2.39, 2.43, 2.45, 2.45, 2.48, 2.52, 2.61, 2.64], "bond_index_ICOBI": [0.64, 0.51, 0.47, 0.34, 0.33, 0.32, 0.28, 0.35, 0.33, 0.26, 0.27, 0.26, 0.28, 0.27, 0.23]}, "adsorbate H (which had bonds to 1 C) to surface Ta": {"ang": [2.19, 2.29], "bond_index_ICOBI": [0.06, 0.05]}}, "height_of_its_lowest_Co_over_the_outermost_Ta_ang": 1.6, "its_most_changed_bonds_free_and_adsorbed_ang": {"Co–C": [[2.066, 4.616], [2.123, 4.666], [2.054, 3.407], [2.091, 3.325]], "C–C": [[1.405, 1.552], [1.405, 1.546], [1.424, 1.539], [1.442, 1.551]], "C–H": [[1.079, 1.122], [1.079, 1.115], [1.079, 1.104], [1.078, 1.094]]}, "largest_move_in_the_slab_but_for_H_ang": {"Ta": 0.21}, "shortest_distance_to_its_periodic_images_ang": 3.07}, "parts_of_the_energy_eV": {"straining_the_slab": 0.54, "straining_the_adsorbate": 9.97, "between_its_periodic_images_without_the_slab": -0.02, "joining_the_two_in_those_shapes": -16.2}, "rVV10's_term_within_the_whole_eV": -1.12, "bader_charges_e": {"net_on_the_adsorbate's_atoms": -3.51, "at_its_closest_bonds_before_and_after": {"adsorbate Co (which had bonds to 10 C)": [0.79, -0.19], "adsorbate C (which had bonds to 2 C, 1 H and 1 Co)": [-0.13, -0.29], "adsorbate H (which had bonds to 1 C)": [0.04, 0.0], "surface Ta": [-0.13, 0.48]}}, "dipole_of_the_free_adsorbate_debye": 0.04, "work_function_clean_and_covered_eV": [4.98, 3.65], "d_band_centre_of_the_clean_site_from_the_fermi_level_eV": {"Ta": 1.24}, "moments_muB": {"free_adsorbate": 1.0, "clean_slab": 0.0, "slab_with_the_adsorbate": 0.0, "of_which_on_the_adsorbate_by_hirshfeld": 0.0}, "other_relaxed_structures": [{"binding": "Its Co is bonded to 3 Ta of the surface; 2 of its C are each bonded to 2 Ta of the surface; 4 of its C are each bonded to 1 Ta of the surface; 1 of its C is bonded to 3 Ta of the surface; 4 of its H are each bonded to 1 Ta of the surface. Within the adsorbate 3 Co–C bonds opened.", "closest_bonds": ["adsorbate Co (which had bonds to 10 C) to surface Ta, 2.59 Å", "adsorbate Co (which had bonds to 10 C) to surface Ta, 2.61 Å"], "energy_from_the_same_zero_eV": -4.54}], "structure": {"about": "In Å, from the slab's nearest atom, with z along the outward normal.", "cell_ang": [[11.41, 0.0, 0.0], [-3.803, 10.757, 0.0], [0.0, 0.0, 28.0]], "adsorbate": ["Co -4.68 1.38 1.51", "C -0.90 -1.33 1.89", "C -2.43 -1.15 1.86", "C -2.74 0.35 2.06", "C -1.39 0.99 1.68", "C -0.31 0.04 2.10", "H -0.47 -2.11 2.51", "H -3.04 -1.80 2.49", "H -3.10 0.63 3.06", "H -1.28 2.03 2.08", "H 0.31 0.24 2.96", "C -5.82 1.29 3.07", "C -6.51 2.30 2.29", "C -7.81 1.71 1.69", "C -7.45 0.20 1.76", "C -6.25 0.03 2.58", "H -5.28 1.46 4.00", "H -6.54 3.33 2.64", "H -8.68 2.01 2.31", "H -8.28 -0.51 2.02", "H -6.00 -0.92 3.03"], "nearest_atoms_of_the_slab": ["Ta 0.00 0.00 0.00", "Ta -2.89 0.13 -0.06", "Ta -8.61 0.04 -0.08", "Ta -0.90 2.75 -0.07", "Ta -6.58 2.85 0.00", "Ta -5.78 -0.05 -0.02", "Ta -1.84 -2.51 -0.02", "Ta -3.73 2.93 -0.16", "Ta -9.42 2.75 -0.08", "Ta 0.99 -2.65 -0.12", "Ta -7.53 -2.70 -0.16", "Ta -4.71 -2.65 -0.09", "Ta -7.62 5.48 -0.16", "Ta -4.74 1.44 -2.36"]}}, "as_the_other_functionals_relaxed_it": {"rev-vdW-DF2": {"lattice_longer_by_percent": 0.2, "bond_from_its_Co_to_Ta_ang": 2.4}}, "orbital_levels_from_the_vacuum_eV": {"about": "An empty level within 1.2 eV of the vacuum is left out.", "r²SCAN+rVV10": {"free_adsorbate": {"highest_filled": -3.04, "lowest_empty": -2.17}}}, "notes_on_the_results": {"doubts": ["It counts as whole, but has 6 Co–C bonds stretched by over 18%, and so has gone part of the way to a reaction."]}, "runs_below": "They are those on the slab with its adsorbate, and any that ran out of memory. The references' had like inputs, and are left out with their warnings. The first steps were stopped after six on purpose, which the DFT code can call a failure.", "run_times": ["relaxations with a learned potential, and not DFT (85 atoms): 41 s on one shared H100.", "search for poses with the learned potential PET-MAD-S 1.6.0 and D3, 2 runs (85 atoms): 650 to 1,113 s each on 16 vCPUs (AMD EPYC, Intel Xeon).", "run in the DFT code that needed more memory, 12 runs: 388 to 3,028 s each on 16 vCPUs (AMD EPYC, Intel Xeon).", "r²SCAN+rVV10 first steps from several poses in the DFT code, 5 runs (85 atoms): 1,202 to 4,235 s each on 32 vCPUs (AMD EPYC, Intel Xeon).", "r²SCAN+rVV10 relaxation, 4 runs (85 atoms): 600 to 1,654 s each on 32 vCPUs (AMD EPYC, Intel Xeon).", "r²SCAN+rVV10 single point (85 atoms): 1,235 s on 32 vCPUs (AMD EPYC).", "r²SCAN+rVV10 single point, 2 runs (85 atoms): 1,250 to 1,936 s each on 16 vCPUs (Intel Xeon).", "run in the DFT code that needed more memory, 7 runs: 179 to 841 s each on 8 vCPUs (AMD EPYC, Intel Xeon).", "rev-vdW-DF2 relaxation (85 atoms): 715 s on 16 vCPUs (AMD EPYC).", "rev-vdW-DF2 single point, 2 runs (85 atoms): 152 to 270 s each on 16 vCPUs (Intel Xeon).", "vdW-DF2 relaxation (85 atoms): 2,563 s on 16 vCPUs (Intel Xeon).", "vdW-DF2 single point (85 atoms): 177 s on 16 vCPUs (AMD EPYC).", "rev-vdW-DF2 relaxation (85 atoms): 1,243 s on 32 vCPUs (AMD EPYC).", "vdW-DF2 relaxation (85 atoms): 1,429 s on 32 vCPUs (AMD EPYC).", "vdW-DF2 single point (85 atoms): 363 s on 32 vCPUs (AMD EPYC)."]}